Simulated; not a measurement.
{"formula": "Mn6RuIr", "space_group": "P4/m", "property": "relaxed structure and formation energy", "method": {"name": "r²SCAN", "program": "dft", "known_error": "On magnetic metals in our tests, it missed measured formation enthalpies by 0.08 eV per atom and volumes by 2% on average. Its competing phases and elements may have used any of our builds. Put on one zero, their energies agreed within 0.13 meV per atom in nine of ten, but about one magnetic run in fifty ended in another state."}, "notes": ["A learned potential took the relaxation's first steps, and DFT finished it. No distortion of lower symmetry was looked for, except any that an order of spins or orbitals brings, so the crystal may be unstable against one.", "The values with spin–orbit coupling rest on a further run, with no atom moved and the spins started along c. All the others leave it out.", "The hull is built from a list of measured and predicted phases of these elements, in the same method. Most of those were relaxed by a learned potential and then loosely by DFT, which in a few left the potential's cell as it was.", "In our tests the cohesive energies of 22 transition metals missed by 0.4 eV per atom on average, and a compound carries its elements' errors in proportion.", "The states at the Fermi level are averaged over about 0.1 eV.", "A label such as Mn1 counts that element's sites, in the structure's order.", "The formation energy is relative to antiferromagnetic δ-Mn (lower in r²SCAN than its usual form), hcp Ru and fcc Ir.", "Our list of phases has no other structure of this formula, so none was compared.", "A non-collinear magnetic order, of which none was calculated, may be lower.", "r²SCAN can give a metal moments that are too large, or that the real one lacks, and can choose the wrong order.", "r²SCAN's large moments on Mn made several metals' volumes over 5% too large in our tests."], "caution": "Some of these results are doubtful; see the notes after them.", "values": {"formation_energy_eV_per_atom": -0.252, "energy_above_hull_meV_per_atom": 5, "cohesive_energy_eV_per_atom": 4.35, "band_gap_eV": 0.0, "states_at_fermi_level_per_eV_per_atom": 0.6, "unenhanced_sommerfeld_coefficient_mJ_per_K2_per_mol_of_atoms": 1.41, "density_g_per_cm3": 9.36, "volume_Å3_per_atom": 13.82, "magnetic_order": "antiferromagnetic", "kind_of_order_is_decided_in_this_method": false, "net_moment_μB_per_formula_unit": 0.0, "formation_energy_with_spin_orbit_eV_per_atom": -0.249, "band_gap_with_spin_orbit_eV": 0.0, "states_at_fermi_level_with_spin_orbit_per_eV_per_atom": 0.62, "dimensions_of_bonding": 3, "is_polar": false, "nearest_neighbours_Å": {"Mn–Mn": 2.62, "Mn–Ir": 2.67, "Mn–Ru": 2.67}, "neighbours": {"Mn1": "8 Mn (4 at 2.62 and 4 at 2.80 Å), 2 Ru at 2.67 Å and 2 Ir at 2.67 Å [cuboctahedron]", "Mn2": "8 Mn at 2.62 to 2.80 Å, 2 Ru at 2.71 Å and 2 Ir at 2.71 Å [cuboctahedron]", "Ru": "12 Mn (4 at 2.67 and 8 at 2.71 Å) [cuboctahedron]", "Ir": "12 Mn (4 at 2.67 and 8 at 2.71 Å) [cuboctahedron]"}, "shortest_distances_of_other_pairs_Å": {"Ru–Ir": 3.77, "Ru–Ru": 3.89, "Ir–Ir": 3.89}, "lowest_mixture_of_other_formulas": [{"formula": "Mn3Ir", "space_group": "Pm-3m", "share_of_atoms": 0.5, "formation_energy_eV_per_atom": -0.363, "structure_is_by_analogy": true}, {"formula": "Mn3Ru", "space_group": "P4/mmm", "share_of_atoms": 0.5, "formation_energy_eV_per_atom": -0.151, "structure_is_from": "our own calculations"}], "energy_above_that_mixture_meV_per_atom": 5}, "structure": {"cell": {"a": 5.333, "c": 3.888}, "sites": [["Mn", "2e", 0, 0.5, 0], ["Mn", "4k", 0.2318, 0.2676, 0.5], ["Ru", "1a", 0, 0, 0], ["Ir", "1c", 0.5, 0.5, 0]], "relaxed_in": "r²SCAN", "before_relaxation": {"source": "a calculated one from the Alexandria database", "space_group": "P4/mmm", "cell": {"a": 5.196, "c": 3.703}, "sites": [["Mn", "2e", 0, 0.5, 0.5], ["Mn", "4j", 0.2492, 0.2492, 0], ["Ru", "1b", 0, 0, 0.5], ["Ir", "1d", 0.5, 0.5, 0.5]]}}, "notes_on_the_results": {"notes": ["The crystal's relaxation began in space group P4/mmm with 8 atoms in the primitive cell, and didn't keep that symmetry.", "The magnetic order is undecided, since the lowest states are too close to rank with confidence."]}, "run_times": {"relaxation_and_ground_state": ["The learned potential PET-OMat, first guess at the structure, which DFT may not use (8 atoms): 8 s on 4 vCPUs (AMD EPYC).", "r²SCAN single point, 23 runs (spin-polarised): from 10 s (8 atoms, 175 k-points) to 47 s (16 atoms, 192 k-points, light settings) on 4 vCPUs (AMD EPYC), summing to 9.2 min.", "r²SCAN single point, 17 runs (spin-polarised): from 8 s (8 atoms, 384 k-points, light settings) to 23 s (16 atoms, 192 k-points, light settings) on 16 vCPUs (AMD EPYC), summing to 4.2 min.", "r²SCAN relaxation, 9 runs (8 atoms, spin-polarised): from 10 s (300 k-points, 5 steps) to 29 s (300 k-points, 8 steps) on 16 vCPUs (AMD EPYC), summing to 2.6 min.", "r²SCAN single point with band energies (8 atoms, 784 k-points, bands at 528 k-points, spin-polarised): 27 s on 16 vCPUs (AMD EPYC).", "r²SCAN single point with density of states (8 atoms, 216 k-points, 1,728-point k-mesh for the density of states, spin-polarised): 20 s on 16 vCPUs (AMD EPYC).", "r²SCAN+SOC single point with density of states (8 atoms, 216 k-points, 1,728-point k-mesh for the density of states): 34 s on 16 vCPUs (AMD EPYC).", "Together these used 2.8 vCPU-hours."]}}